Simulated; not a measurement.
{"formula": "Cs3Co(NO2)6", "space_group": "Fm-3", "property": "orbital make-up of the electronic states", "method": {"name": "r²SCAN+U (U = 2.3 eV on Co), with Löwdin's projections of the states", "program": "our DFT code", "known_error": "In our tests on eleven compounds of Cr to Ni, VASP's U, which acts on other orbitals than our DFT code's, gave the d states 1 to 9 points more of the valence edge, in one made the lowest empty state another band's, and moved the d states' centre up by up to 0.4 eV and the anion's p down by up to 0.6 in the five where those were compared, while another choice of orbitals often changes a share by 10 to 60% of itself."}, "notes": ["Our DFT code projects the states on free atoms' orbitals, made orthogonal by Löwdin's method, and our own script averages over energy, so counts and shares are approximate.", "A shell's centre is the mean energy of the middle 80% of its filled states, over all its element's atoms, and its marks are the means around their 10% and 90% points. Its count includes its share of the bonds, so a formally empty shell has one too.", "What a shell has below the lowest energy that is counted, as in the 2s bands of N, O and F, is left out, so its count can be short.", "Energies are from the valence-band top, and states are counted down to −12 eV, or −17 for Cs 5p. A shell may have gaps between its marks, so its centre is a mean and needn't be a level. Weight in a distant band can pull a mark far out, and the centre too.", "The U lowers the filled states of the shell that it acts on and raises the empty ones, so these figures depend on its size.", "The shares of the highest filled and the lowest empty state are means over any states that are degenerate with them. Those within 0.3 eV can differ, since a flatter band nearby can outweigh that state.", "The rest of the states lies in shells that aren't named, such as most elements' outer s, or in no orbital, as between the atoms. Most metals' empty p shells aren't projected on, so their neighbours' counts and shares take in part of that weight.", "The empty d shell of Cs isn't projected on, so the other atoms' shares take in part of that weight.", "These states are calculated without spin–orbit coupling, which would split Cs 5p.", "The remaining notes are on the crystal's structure and ground state.", "In a compound of low-spin Fe, Co or Ni without moments, the gap in r²SCAN+U can be too wide as well as too narrow."], "structure": {"cell": {"a": 11.222}, "sites": [["Cs", "4a", 0, 0, 0], ["Cs", "8c", 0.25, 0.25, 0.25], ["Co", "4b", 0.5, 0.5, 0.5], ["N", "24e", 0.3262, 0, 0], ["O", "48h", 0, 0.0953, 0.2712]], "relaxed_in": "r²SCAN+U (U = 2.3 eV on Co)", "starting_structure": "a calculated one from the Materials Cloud three-dimensional crystals database, as copied in the data set Massive Atomic Diversity"}, "values": {"filled_shells": {"Cs 5p": {"electrons_per_atom": 6.0, "centre_eV": -6.1, "lower_mark_eV": -7.1, "upper_mark_eV": -5.7}, "Co 3d": {"electrons_per_atom": 7.5, "centre_eV": -1.86, "lower_mark_eV": -4.7, "upper_mark_eV": -1.1}, "N 2p": {"electrons_per_atom": 2.5, "centre_eV": -7.02, "lower_mark_eV": -9.3, "upper_mark_eV": -4.2}, "O 2p": {"electrons_per_atom": 4.5, "centre_eV": -3.48, "lower_mark_eV": -8.2, "upper_mark_eV": -0.6}}, "shares_within_0.3_eV_of_the_valence_band_top_percent": {"O 2p": 73, "N 2p": 14, "the rest": 13}, "shares_within_0.3_eV_of_the_conduction_band_bottom_percent": {"O 2p": 36, "N 2p": 33, "Co 3d": 21, "the rest": 10}, "shares_of_the_highest_filled_state_percent": {"O 2p": 73, "N 2p": 14, "the rest": 13}, "shares_of_the_lowest_empty_state_percent": {"O 2p": 49, "N 2p": 45, "the rest": 6}}, "ground_state": {"method": "r²SCAN+U", "program": "our DFT code", "energy_above_hull_meV_per_atom": 93, "magnetic_order": "none"}, "notes_on_the_results": {"notes": ["The highest energy at which Cs 5p holds most of the states is −5.62 eV, and the next band begins 3.10 eV above that."]}, "run_times": {"this_property": ["Our DFT code, r²SCAN+U single point with density of states (22 atoms, 4×4×4 k-mesh, 9×9×9 k-mesh for the density of states): 16 s on 16 vCPUs (Intel Xeon)."]}}